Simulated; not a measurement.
{"formula": "La2RhGe", "space_group": "P2_1/m", "property": "electric field gradients and quadrupole couplings", "method": {"name": "r²SCAN", "program": "dft", "known_error": "In our tests on 74 crystals, 83 quadrupole couplings of various elements lay typically 10% from the measured ones, and within 25% four times in five, though small ones can be far off."}, "notes": ["The gradients are for atoms at rest. Vzz is the tensor's principal value of largest size. A coupling is the size of eQVzz/h, for the isotope's tabulated quadrupole moment Q (Stone, IAEA, INDC(NDS)-0833, 2021). A site's number counts its element's sites in the structure's order."], "caution": "Some of these results are doubtful; see the notes after them.", "values": {"sites": {"La1": {"Vzz_1e21_V_per_m2": 8.73, "asymmetry": 0.66, "Vzz_axis": "towards a neighbouring Rh", "isotope": "139La", "quadrupole_coupling_size_MHz": 43.5, "highest_NQR_line_MHz": 8.89}, "La2": {"Vzz_1e21_V_per_m2": 7.6, "asymmetry": 0.1, "Vzz_axis": "at 32° to its shortest bond (to Rh)", "isotope": "139La", "quadrupole_coupling_size_MHz": 37.8, "highest_NQR_line_MHz": 8.1}, "Rh": {"Vzz_1e21_V_per_m2": -16.4, "asymmetry": 0.93}, "Ge": {"Vzz_1e21_V_per_m2": 3.35, "asymmetry": 0.43, "isotope": "73Ge", "quadrupole_coupling_size_MHz": 15.9, "highest_NQR_line_MHz": 2.61}}}, "structure": {"cell": {"a": 6.009, "b": 4.593, "c": 8.185, "beta": 110.68}, "sites": [["La", "2e", 0.1864, 0.25, 0.4231], ["La", "2e", 0.7109, 0.25, 0.9412], ["Rh", "2e", 0.2045, 0.25, 0.7726], ["Ge", "2e", 0.6257, 0.25, 0.2938]], "relaxed_in": "r²SCAN", "starting_structure": "a calculated one from the Alexandria database"}, "ground_state": {"method": "r²SCAN", "program": "dft", "energy_above_hull_meV_per_atom": 80, "magnetic_order": "none"}, "notes_on_the_results": {"notes": ["At Rh and Ge, a coarser mesh of k-points may change the gradient by up to a quarter, or by 0.04 × 10²¹ V/m² where it is small.", "Where the asymmetry is near 1, Vzz's sign and axis say little.", "The remaining notes are on the crystal's structure and ground state.", "The crystal's relaxation moved far from the starting structure."]}, "run_times": {"this_property": ["r²SCAN single point with electric field gradients, 2 runs (8 atoms): 27 s (1,944 k-points) and 28 s (864 k-points) on 16 vCPUs."]}}